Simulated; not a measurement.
{"formula": "AgCd", "space_group": "Pm-3m", "property": "pair of antisites", "of": {"defect": "Ag and Cd on each other's sites", "charge": 0}, "method": {"name": "r²SCAN supercell, relaxed in a fixed cell", "program": "dft", "known_error": "It wasn't checked against measurement; in our tests larger cells changed it by up to 0.52 eV, and may change it by more where the two atoms aren't neighbours or leave their sites."}, "caution": "Some of these results are doubtful; see the notes after them.", "values": {"energy_to_exchange_two_nearby_atoms_eV": null}, "structure": {"cell": {"a": 3.345}, "sites": [["Ag", "1a", 0, 0, 0], ["Cd", "1b", 0.5, 0.5, 0.5]], "relaxed_in": "r²SCAN", "starting_structure": "a measured one from the Crystallography Open Database"}, "ground_state": {"method": "r²SCAN", "program": "dft", "energy_above_hull_meV_per_atom": 0, "magnetic_order": "none"}, "notes_on_the_results": {"notes": ["Its energy isn't settled. Of the 14 atoms over 5.5 Å away, it moves 2 by more than the 0.5 Å that is allowed. The largest such move is Ag's 0.58 Å, so the supercell may be too small for it, or the crystal unstable. In a supercell of 54 atoms that repeats every 10.0 Å, the calculation gave 0.17 eV for the exchange of Ag–Cd (2.90 Å). A lone swap's energy in this crystal may be very different, so nothing here counts as a value. A learned potential (PET-OMat) gave DFT its first guess."]}, "run_times": {"this_property": ["The learned potential PET-OMat, relaxations of a supercell with an antisite pair (54 atoms, 1 defect position): 27 s on 16 vCPUs (AMD EPYC).", "r²SCAN relaxation in a fixed cell, 2 runs (54 atoms, 3×3×3 k-mesh): 66 s (6 steps) and 93 s (7 steps) on 16 vCPUs (Intel Xeon).", "r²SCAN single point, 4 runs (54 atoms): from 1.8 min (3×3×3 k-mesh, spin-polarised) to 3.1 min (128 k-points) on 16 vCPUs (Intel Xeon), summing to 10 min.", "r²SCAN single point, 2 runs (2 atoms): 3 s (3,456 k-points) and 4 s (9×9×9 k-mesh) on 4 vCPUs (Intel Xeon).", "Together these used 3.5 vCPU-hours.", "Its runs, timed or not, include those on the perfect crystal."]}}